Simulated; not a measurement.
{"material": "5 layers of WS₂, stacked as AbA BcB AbA BcB AbA", "series": ["5 layers of WS₂: the stacking changes", "WS₂ in alternating (ABA) stacking: the number of layers changes"], "method": "Plane-wave PAW DFT in VASP, with static nuclei and a dipole correction, for a free-standing stack. It's relaxed in r²SCAN+rVV10 at 380 eV and 12×12 k-points, and again in each of rev-vdW-DF2, optB86b-vdW and LDA, on that method's own lattice. The lattice is the lone layer's. HSE06-D3(BJ) gives single points on the r²SCAN+rVV10 structures, at 350 eV and 6×6 k-points. Levels are generalised Kohn–Sham ones, on the mesh and the lines of symmetry, or for HSE06 on its mesh and at the main method's edges and valleys. Spin–orbit coupling is left out unless it's named, and starts with spin were tried in r²SCAN+rVV10. Each layer's type of structure is assumed, and it may never have been made in that form. The stacking is chosen, and keeps its threefold symmetry. It needn't be the lowest. The FFT grids are set by hand, so that compared runs share them, and VASP warns wherever one is under its accurate size.", "definitions": "A stacking's letters are its planes' sites from the bottom, with capitals for the anions and a space between layers. Two layers are parallel if the sites run the same way from the first plane of each to its second. The binding energy is against the layers alone on the same lattice, per area of one interface, and a spacing is between the facing planes of atoms. The potential's step is the electrostatic potential in the vacuum above less that below, and so is positive where the dipole points up. An electron's vacuum level is that much higher below than above. The polarisation is the dipole per area, which is ε₀ times the step. The moved electrons are those that cross the middle of a gap as the layers are put together.", "known_errors": ["Against measurements, r²SCAN+rVV10's mean absolute error, as a share of their mean, is 16% for the steps of BN's and four dichalcogenides' parallel stacks of 2 to 6 layers (chiefly Wang et al., arXiv:2108.07659, and Cao et al., arXiv:2407.20303; 14 values, mostly too low; 18% in changes between like cases, with 13 of 16 the right way; mark met); 0.3% for hexagonal layers' lattice constants, against their bulk crystals' (11 values, mostly too high; 2.2% in changes between like cases, with 53 of 53 the right way; mark met); 1.6% for the distances between layers' middles, against their bulk crystals' (13 values, mostly too high; 3.4% in changes between like cases, with 67 of 67 the right way; mark met). The marks are our own, and were set beforehand.", "r²SCAN+rVV10's steps are 10% off measured ones in bilayers and 20% in thicker stacks, for BN and dichalcogenides. It puts MoS₂'s above those of WS₂, MoSe₂ and WSe₂, where the one study of all four puts it lowest.", "The LDA has no long-range dispersion. Its binding energies in an early sample of bilayers differ from r²SCAN+rVV10's by 34% (144 cases, mostly below, and 50% at worst).", "Band edges and gaps weren't checked against measurements. These methods' gaps, HSE06's included, are usually under a free layer's quasiparticle gap."], "layers": [{"layer": "WS₂", "structure": "trigonal prismatic (H)", "r²SCAN+rVV10": {"own_lattice_constant_A": 3.173, "strain_percent": 0.0, "size_of_its_own_step_V": 0.0}}], "each_layer_against_the_one_below": ["parallel", "parallel", "parallel", "parallel"], "lattice_constant_A": {"r²SCAN+rVV10": 3.173, "rev-vdW-DF2": 3.17, "optB86b-vdW": 3.168, "LDA": 3.131}, "binding_energy_meV_per_A2": {"r²SCAN+rVV10": 22.31, "LDA": 12.1}, "spacings_from_the_bottom_A": {"r²SCAN+rVV10": [3.13, 3.121, 3.121, 3.13], "rev-vdW-DF2": [3.051, 3.05, 3.05, 3.051], "optB86b-vdW": [3.067, 3.067, 3.067, 3.067], "LDA": [2.936, 2.944, 2.944, 2.936]}, "potential's_step_mV": {"r²SCAN+rVV10": 0.0, "rev-vdW-DF2": 0.0, "optB86b-vdW": 0.0, "LDA": 0.0, "HSE06-D3(BJ)": 0.0}, "methods_agree_on_its_sign": "too small to tell", "polarisation_pC_per_m": {"r²SCAN+rVV10": 0.0, "rev-vdW-DF2": 0.0, "optB86b-vdW": 0.0, "LDA": 0.0, "HSE06-D3(BJ)": 0.0}, "rise_of_the_mean_potential_at_the_atoms_from_each_layer_to_the_next_mV": {"r²SCAN+rVV10": [-46.0, 54.5, -54.5, 46.0], "rev-vdW-DF2": [-51.4, 60.0, -60.0, 51.4], "rev-vdW-DF2 with spin–orbit coupling": [-50.7, 59.3, -59.3, 50.7], "optB86b-vdW": [-48.8, 56.4, -56.4, 48.8], "LDA": [-65.6, 76.6, -76.6, 65.6], "HSE06": [-41.2, 48.8, -48.8, 41.2]}, "electrons_moved_up_across_each_gap_1e12_per_cm2": {"r²SCAN+rVV10": [1.65, -1.73, 1.73, -1.65]}, "gap_eV": {"r²SCAN+rVV10": 1.26, "rev-vdW-DF2": 1.084, "rev-vdW-DF2 with spin–orbit coupling": 0.955, "optB86b-vdW": 1.115, "LDA": 0.964, "HSE06": 1.692}, "valence_and_conduction_edges_against_the_vacuum_above_eV": {"r²SCAN+rVV10": [-5.291, -4.03], "rev-vdW-DF2": [-5.323, -4.238], "rev-vdW-DF2 with spin–orbit coupling": [-5.317, -4.362], "optB86b-vdW": [-5.294, -4.179], "LDA": [-5.231, -4.267], "HSE06": [-5.496, -3.805]}, "their_places": {"r²SCAN+rVV10": ["Γ, with 6%, 27%, 35%, 27% and 6% on the layers from the bottom", "0.53 of the way from Γ to K, with 10%, 21%, 38%, 21% and 10% on the layers from the bottom"], "rev-vdW-DF2 with spin–orbit coupling": ["Γ, with 6%, 27%, 35%, 27% and 6% on the layers from the bottom", "0.53 of the way from Γ to K, with 10%, 20%, 38%, 20% and 10% on the layers from the bottom"], "HSE06": ["Γ, with 6%, 27%, 35%, 27% and 6% on the layers from the bottom", "K, with 0%, 0%, 100%, 0% and 0% on the layers from the bottom"]}, "r²SCAN+rVV10_structure": {"cell_A": [[2.7482, -1.5867, 0.0], [2.7482, 1.5867, 0.0], [0.0, 0.0, 43.0]], "fractional_positions": {"S": "0.0000 0.0000 0.1727; 0.0000 0.0000 0.2455; 0.3333 0.3333 0.3182; 0.3333 0.3333 0.3910; 0.0000 0.0000 0.4636; 0.0000 0.0000 0.5364; 0.3333 0.3333 0.6090; 0.3333 0.3333 0.6818; 0.0000 0.0000 0.7545; 0.0000 0.0000 0.8273", "W": "0.3333 0.3333 0.2091; 0.6667 0.6667 0.3546; 0.3333 0.3333 0.5000; 0.6667 0.6667 0.6454; 0.3333 0.3333 0.7909"}}, "run_times": ["r²SCAN+rVV10 relaxation in VASP, 3 runs (3 atoms): 62 to 98 s each on 8 vCPUs (AMD EPYC).", "r²SCAN+rVV10 relaxation in VASP (15 atoms): 608 s on 16 vCPUs (AMD EPYC).", "r²SCAN+rVV10 single point and bands in VASP (15 atoms): 403 s on 32 vCPUs (AMD EPYC).", "rev-vdW-DF2 relaxation in VASP, 3 runs (3 to 15 atoms): 80 to 403 s each on 8 vCPUs (AMD EPYC).", "rev-vdW-DF2 single point and bands in VASP (15 atoms): 312 s on 16 vCPUs (AMD EPYC).", "rev-vdW-DF2 single point and bands with spin–orbit coupling in VASP (15 atoms): 904 s on 32 vCPUs (AMD EPYC).", "optB86b-vdW relaxation in VASP, 3 runs (3 to 15 atoms): 68 to 601 s each on 8 vCPUs (AMD EPYC).", "optB86b-vdW single point and bands in VASP (15 atoms): 234 s on 16 vCPUs (AMD EPYC).", "LDA relaxation in VASP, 3 runs (3 to 15 atoms): 35 to 1,077 s each on 8 vCPUs (AMD EPYC).", "LDA single point and bands in VASP (15 atoms): 208 s on 16 vCPUs (AMD EPYC).", "r²SCAN+rVV10 single points with spin in VASP (15 atoms): 1,183 s on 16 vCPUs (AMD EPYC).", "r²SCAN+rVV10 single points of the layers, together and alone, in VASP (15 atoms): 526 s on 16 vCPUs (AMD EPYC).", "HSE06-D3(BJ) single point in VASP (15 atoms): 2,401 s on 32 vCPUs (AMD EPYC)."]}